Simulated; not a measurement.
{"formula": "Y4NiPt3", "space_group": "Pmm2", "property": "relaxed structure and formation energy", "method": {"name": "r²SCAN", "program": "our DFT code", "known_error": "On alloys and other crystals with few anions or none in our tests, it missed measured formation enthalpies by 0.05 eV per atom and volumes by 1.5% on average. Its competing phases and elements may have used any of our builds. Put on one zero, their energies agreed within 0.13 meV per atom in nine of ten, but about one magnetic run in fifty ended in another state."}, "notes": ["A learned potential took the relaxation's first steps, and DFT finished it. No distortion of lower symmetry was looked for, except any that an order of spins or orbitals brings, so the crystal may be unstable against one.", "The values with spin–orbit coupling rest on a further run, with no atom moved. All the others leave it out. In our tests on six compounds, our DFT code and VASP differed by 0.01 eV per atom on average in the coupling's effect on the formation energy.", "The hull is built from a list of measured and predicted phases of these elements, in the same method. Most of those were relaxed by a learned potential and then loosely by DFT, which in a few left the potential's cell as it was.", "In our tests the cohesive energies of 22 transition metals missed by 0.4 eV per atom on average, and a compound carries its elements' errors in proportion.", "The states at the Fermi level are averaged over about 0.1 eV.", "A label such as Y1 counts that element's sites, in the structure's order.", "The formation energy is relative to hcp Y (ferromagnetic in r²SCAN, unlike the real metal; the moments lower that metal by about 40 meV per Y atom), ferromagnetic fcc Ni and fcc Pt."], "values": {"formation_energy_eV_per_atom": -1.1, "energy_above_hull_meV_per_atom": 8, "cohesive_energy_eV_per_atom": 5.87, "band_gap_eV": 0.0, "states_at_fermi_level_per_eV_per_atom": 0.7, "unenhanced_sommerfeld_coefficient_mJ_per_K2_per_mol_of_atoms": 1.65, "density_g_per_cm3": 9.56, "volume_Å3_per_atom": 21.7, "magnetic_order": "none", "formation_energy_with_spin_orbit_eV_per_atom": -1.078, "band_gap_with_spin_orbit_eV": 0.0, "states_at_fermi_level_with_spin_orbit_per_eV_per_atom": 0.71, "dimensions_of_bonding": 3, "is_polar": true, "nearest_neighbours_Å": {"Ni–Pt": 2.69, "Pt–Pt": 2.86, "Y–Pt": 2.86, "Y–Ni": 2.92}, "neighbours": {"Y1": "1 Ni at 2.94 Å, 6 Pt (4 at 2.95 and 2 at 3.07 Å) and 8 Y (2 at 3.68, 4 at 3.69 and 2 at 3.80 Å)", "Y2": "7 Pt (4 at 2.95, 1 at 2.97 and 2 at 3.06 Å) and 8 Y (2 at 3.68, 4 at 3.72 and 2 at 3.80 Å)", "Y3": "5 Pt (1 at 2.88 and 4 at 2.97 Å), 2 Ni at 2.92 Å and 2 Y at 3.60 Å", "Y4": "3 Pt (1 at 2.86 and 2 at 2.93 Å), 4 Ni at 2.97 Å and 8 Y (2 at 3.60, 4 at 3.69 and 2 at 3.80 Å)", "Ni": "2 Pt at 2.69 Å and 7 Y (2 at 2.92, 1 at 2.94 and 4 at 2.97 Å)", "Pt1": "2 Ni at 2.69 Å and 7 Y (2 at 2.93 and 5 at 2.97 Å)", "Pt2 and Pt3": "2 Pt at 2.86 Å and 7 Y at 2.86 to 3.07 Å"}, "shortest_distances_of_other_pairs_Å": {"Ni–Ni": 3.8}, "lowest_mixture_of_other_formulas": [{"formula": "Y3NiPt2", "space_group": "P2_1/m", "share_of_atoms": 0.75, "formation_energy_eV_per_atom": -1.026, "structure_is_by_analogy": true}, {"formula": "YPt", "space_group": "Pnma", "share_of_atoms": 0.25, "formation_energy_eV_per_atom": -1.351, "structure_is_from": "the Materials Project"}], "energy_above_that_mixture_meV_per_atom": 8}, "structure": {"cell": {"a": 3.805, "b": 4.367, "c": 10.45}, "sites": [["Y", "1a", 0, 0, 0], ["Y", "1b", 0, 0.5, 0.2835], ["Y", "1c", 0.5, 0, 0.5069], ["Y", "1d", 0.5, 0.5, 0.7805], ["Ni", "1a", 0, 0, 0.7187], ["Pt", "1b", 0, 0.5, 0.5679], ["Pt", "1c", 0.5, 0, 0.2308], ["Pt", "1d", 0.5, 0.5, 0.0544]], "relaxed_in": "r²SCAN", "before_relaxation": {"source": "a calculated one from the Alexandria database", "space_group": "Pmm2", "cell": {"a": 3.789, "b": 4.441, "c": 10.48}, "sites": [["Y", "1a", 0, 0, 0], ["Y", "1b", 0, 0.5, 0.2827], ["Y", "1c", 0.5, 0, 0.5066], ["Y", "1d", 0.5, 0.5, 0.78], ["Ni", "1a", 0, 0, 0.7195], ["Pt", "1b", 0, 0.5, 0.5666], ["Pt", "1c", 0.5, 0, 0.2302], ["Pt", "1d", 0.5, 0.5, 0.0538]]}}, "notes_on_the_results": {"notes": ["Another structure of this formula, one from OQMD in space group Pm, lies 7 meV per atom below the crystal. That structure has a formation energy of −1.107 eV per atom and 21.6 Å³ per atom, and is listed with 8 atoms in its primitive cell. On its own mesh of k-points, that structure's gap is zero in r²SCAN.", "No lower state came from starting with parallel or opposed spins."]}, "run_times": {"relaxation_and_ground_state": ["The learned potential PET-OMat, first guess at the structure, which DFT may not use (8 atoms): 8 s on 4 vCPUs (Intel Xeon).", "Our DFT code, r²SCAN single point, 20 runs (8 atoms): from 14 s (192 k-points, light settings) to 32 s (528 k-points) on 4 vCPUs (AMD EPYC), summing to 9.2 min.", "Our DFT code, r²SCAN relaxation, 2 runs (8 atoms, 5 steps): 12 s (210 k-points) and 18 s (528 k-points) on 16 vCPUs (AMD EPYC).", "Our DFT code, r²SCAN single point with band energies (8 atoms, 252 k-points, bands at 236 k-points): 16 s on 16 vCPUs (AMD EPYC).", "Our DFT code, r²SCAN single point with density of states (8 atoms, 120 k-points, 960-point k-mesh for the density of states): 29 s on 4 vCPUs (AMD EPYC).", "Our DFT code, r²SCAN+SOC single point with density of states (8 atoms, 120 k-points, 960-point k-mesh for the density of states): 31 s on 16 vCPUs (AMD EPYC).", "Together these used 60 vCPU-minutes."]}}